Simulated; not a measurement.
{"material": "amorphous SiO₂/largely crystalline HfO₂ with an oxide layer of 75% Lu and 25% La", "family": "dipole layers between amorphous silica and largely crystalline hafnia", "design": {"dopant": "La", "codopant": "Lu", "share": 75}, "added_cations_1e14_per_cm2": {"La": 1.81, "Lu": 5.44}, "method": "Learned potentials made this structure. NEP89 quenched the two films, and PET-MAD relaxed them, and then, with every mass set to 25 u, melted the middle of the stack at 5000 K, held it at 3200 K for 4.5 ps, cooled it to 1400 K in 9 ps and then to 100 K, and relaxed it. r²SCAN at 500 eV (PAW, Γ point, dipole correction) then relaxed it for up to 12 steps, towards 0.12 eV/Å. Atoms tagged 0 stayed where the potentials put them, and those tagged 2 moved as one body. The undoped stacks' and crystalline oxides' values were calculated beforehand in the DFT code, with the same PAW files. A threshold shift is the vacuum step of a blank, which is the same stack with a layer of HfO₂, less this stack's.", "check_against_measurements": "This method missed its check: for six elements, differences between mean shifts were 0.32 V off, where 0.25 was allowed and predicting no change gives 0.44. That supports a large change's direction, and not its size. The other quantities are unchecked. No measured shift was compared for Lu.", "limits": "There is no silicon channel, gate metal or fixed charge, and the layer was put at the interface by hand. The potentials have no explicit long-range electrostatics. PET-MAD's energies favour large dipoles more than r²SCAN's do, so it probably exaggerates differences between layers. The slab's free faces can set its gap. The melt's height is fixed by an assumed volume for each oxide, which the added thickness mostly repeats.", "note": "This is one small glass. Its step scatters from glass to glass by 0.6 to 1.2 V, depending on the layer, so only the mean of many is a prediction. A state's shares are as the DFT code divides it among the atoms, and another division would give other shares.", "zero_of_the_shifts": "The blank only adds HfO₂ to HfO₂, which should shift nothing, yet its vacuum step lies 0.26 ± 0.05 V from that of the stack with no layer, for an unknown cause. So the zero of these shifts is unsure by about that much, and those from the blank were mostly more negative than the measured ones.", "threshold_shift_of_all_cells_V": {"mean": -0.294, "standard_error": 0.073, "cells": 128, "mean_from_the_stack_with_no_layer": -0.029}, "r2SCAN": {"vacuum_step_hafnia_less_silica_eV": 0.378, "slab_gap_eV": 3.77, "highest_filled_state_shares": {"O": 0.95, "Si": 0.0, "Hf": 0.04, "Lu": 0.01, "La": 0.0}, "lowest_empty_state_shares": {"O": 0.67, "Si": 0.29, "Hf": 0.0, "Lu": 0.01, "La": 0.03}, "threshold_shift_V": -2.273, "largest_force_left_eV_per_angstrom": 0.078, "dopants": {"La": {"effective_coordination_number": 4.15, "oxygen_bond_angstrom": 2.349, "share_of_its_oxygens_on_Si": 0.5, "share_of_its_oxygens_on_Hf": 0.4}, "Lu": {"effective_coordination_number": 5.43, "oxygen_bond_angstrom": 2.207, "share_of_its_oxygens_on_Si": 0.26, "share_of_its_oxygens_on_Hf": 0.65}}, "Si_O_Si_bridges": 43, "oxygens_on_one_Si": 9, "O_O_bonds": 0}, "structure_from_the_learned_potentials": {"cell_angstrom": [10.5, 10.5, 29.0], "elements": "O O O O Si Si O Si Si Si Si O O Si O O O O Si O O O Si O O O Si Si O Si Si Si Si O O O O Si O O O Si O Si O O O O Si O O O O O O Si Si O Si O O O O O Si O O O O Si O O Hf O O O O O O O O O O O O O O Hf O Hf O Hf O O Hf O O O O O Hf Hf O Hf O O O O O Hf O Hf Hf Hf O Hf O Hf O Hf O O O O O O Hf Hf Hf O Hf O O O Hf Hf Hf O O O O Hf Hf O O O O Lu O Lu Lu O Lu Lu O O Lu O O La O O O La", "tags": "11100110101111110100100100100100010101110111101110000011010011101010010111211112112221122211221212112121222222211222121212121112221211212112111211111111111111111111", "positions_angstrom": [[8.17, 5.752, 12.819], [2.837, 7.138, 13.539], [1.776, 3.38, 13.493], [1.158, 9.436, 7.272], [10.282, 9.322, 8.079], [6.532, 5.925, 12.766], [1.643, 9.26, 15.982], [3.871, 9.848, 6.587], [0.723, 4.182, 12.63], [7.702, 5.45, 6.538], [3.728, 0.258, 9.439], [1.353, 4.717, 11.21], [0.748, 6.846, 9.711], [9.473, 6.623, 13.194], [4.139, 9.124, 12.618], [10.389, 1.607, 10.326], [6.388, 6.367, 6.339], [1.887, 8.449, 11.452], [8.786, 3.986, 8.931], [4.925, 8.612, 6.417], [10.273, 4.52, 9.135], [4.45, 1.598, 8.908], [5.206, 7.167, 7.1], [7.754, 0.835, 14.124], [5.641, 7.363, 8.665], [8.546, 9.056, 5.499], [3.241, 7.838, 12.163], [4.771, 2.083, 7.395], [7.656, 3.997, 5.804], [1.058, 5.255, 9.71], [1.164, 9.407, 5.661], [3.706, 4.853, 7.995], [9.131, 0.048, 5.902], [4.738, 5.017, 9.258], [3.899, 6.18, 7.059], [8.291, 3.395, 10.326], [9.299, 10.493, 7.531], [9.218, 2.379, 11.196], [6.847, 9.537, 12.147], [3.954, 7.055, 10.898], [9.624, 7.906, 7.618], [8.206, 0.61, 15.701], [0.11, 5.443, 13.465], [7.221, 0.551, 12.682], [4.836, 10.037, 10.352], [0.422, 7.996, 5.252], [2.335, 0.578, 10.227], [6.3, 6.104, 11.114], [5.19, 6.422, 9.995], [3.931, 3.467, 7.163], [6.352, 2.299, 7.263], [4.395, 0.877, 6.352], [0.125, 0.099, 5.195], [2.744, 9.601, 5.402], [9.375, 7.488, 14.518], [0.878, 0.466, 10.932], [9.46, 7.758, 5.982], [7.112, 9.955, 16.168], [7.792, 2.586, 6.609], [8.871, 6.288, 5.762], [9.919, 3.199, 12.384], [8.183, 1.252, 11.636], [5.803, 4.607, 13.424], [8.246, 1.367, 5.619], [5.278, 9.941, 11.887], [8.867, 2.793, 7.82], [8.138, 2.17, 16.267], [2.251, 5.004, 8.694], [7.91, 5.144, 8.144], [0.504, 7.99, 10.798], [3.472, 9.816, 8.174], [0.115, 9.394, 9.821], [1.845, 2.519, 18.249], [6.15, 7.214, 13.622], [1.483, 9.53, 23.802], [4.454, 9.003, 15.695], [0.661, 4.312, 17.99], [9.673, 10.406, 15.672], [5.716, 5.988, 19.765], [6.725, 6.032, 23.805], [4.507, 6.294, 15.85], [1.045, 2.385, 16.232], [1.797, 7.78, 21.985], [9.54, 9.535, 23.752], [9.537, 6.039, 23.76], [1.475, 6.414, 16.298], [0.509, 9.512, 20.02], [5.578, 0.782, 23.374], [4.328, 4.29, 21.792], [8.169, 6.036, 22.283], [5.031, 2.623, 15.454], [4.617, 7.748, 19.592], [4.327, 0.783, 21.787], [7.053, 4.284, 21.989], [7.234, 6.031, 18.307], [7.052, 0.784, 21.989], [3.2, 6.053, 20.073], [4.283, 6.042, 23.75], [0.49, 6.028, 19.827], [0.818, 0.685, 18.215], [5.581, 4.284, 23.377], [4.593, 0.836, 19.64], [7.051, 7.784, 21.992], [4.573, 4.264, 19.604], [1.8, 0.782, 21.985], [9.58, 0.784, 21.799], [9.539, 2.534, 23.754], [6.726, 9.534, 23.805], [1.798, 4.286, 21.98], [2.915, 9.532, 22.269], [4.284, 9.535, 23.742], [9.913, 0.747, 19.74], [1.942, 9.532, 18.483], [0.335, 0.782, 23.38], [9.579, 4.286, 21.8], [5.577, 7.783, 23.378], [8.489, 9.45, 20.18], [0.336, 4.283, 23.381], [8.446, 6.047, 20.068], [0.333, 7.781, 23.383], [3.234, 7.777, 18.054], [1.482, 6.029, 23.803], [6.051, 7.725, 17.986], [1.482, 2.536, 23.796], [6.028, 4.222, 17.943], [3.172, 2.467, 20.026], [7.288, 2.492, 18.419], [2.918, 6.034, 22.272], [8.168, 9.534, 22.281], [4.285, 2.535, 23.741], [9.849, 4.305, 19.7], [6.726, 2.534, 23.801], [3.323, 0.76, 17.924], [3.163, 9.57, 20.085], [8.17, 2.534, 22.28], [9.824, 7.808, 19.716], [2.917, 2.535, 22.267], [5.745, 2.567, 19.882], [8.439, 2.616, 20.145], [9.58, 7.781, 21.799], [9.914, 7.552, 11.882], [1.922, 6.031, 18.332], [3.012, 7.565, 15.533], [4.327, 7.782, 21.789], [8.598, 4.237, 18.084], [3.21, 0.931, 14.555], [5.586, 0.981, 12.502], [7.207, 9.571, 18.428], [8.522, 0.797, 18.347], [1.183, 0.632, 14.842], [5.71, 4.615, 15.73], [0.48, 2.575, 19.798], [6.226, 7.816, 15.625], [4.644, 0.593, 16.153], [5.618, 9.542, 19.842], [3.174, 4.272, 18.119], [10.209, 8.276, 16.265], [0.762, 0.287, 12.482], [0.717, 7.912, 18.189], [4.025, 2.73, 13.48], [8.678, 7.784, 17.975], [7.316, 5.932, 16.256], [5.923, 0.939, 18.009], [9.989, 3.964, 16.048]]}, "structure_after_r2SCAN": {"cell_angstrom": [10.5, 10.5, 29.0], "elements": "O O O O Si Si O Si Si Si Si O O Si O O O O Si O O O Si O O O Si Si O Si Si Si Si O O O O Si O O O Si O Si O O O O Si O O O O O O Si Si O Si O O O O O Si O O O O Si O O Hf O O O O O O O O O O O O O O Hf O Hf O Hf O O Hf O O O O O Hf Hf O Hf O O O O O Hf O Hf Hf Hf O Hf O Hf O Hf O O O O O O Hf Hf Hf O Hf O O O Hf Hf Hf O O O O Hf Hf O O O O Lu O Lu Lu O Lu Lu O O Lu O O La O O O La", "tags": "11100110101111110100100100100100010101110111101110000011010011101010010111211112112221122211221212112121222222211222121212121112221211212112111211111111111111111111", "positions_angstrom": [[8.356, 5.631, 12.535], [2.93, 7.062, 13.395], [1.98, 3.395, 13.247], [1.158, 9.436, 7.272], [10.282, 9.322, 8.079], [6.717, 5.77, 12.517], [1.928, 9.132, 15.823], [3.871, 9.848, 6.587], [0.811, 4.166, 12.538], [7.702, 5.45, 6.538], [3.816, 0.22, 9.438], [1.256, 4.811, 11.117], [0.779, 6.916, 9.573], [9.558, 6.55, 13.071], [4.336, 9.016, 12.464], [10.592, 1.675, 10.25], [6.388, 6.367, 6.339], [2.06, 8.428, 11.301], [8.786, 3.986, 8.931], [4.925, 8.612, 6.417], [10.262, 4.58, 8.992], [4.45, 1.598, 8.908], [5.206, 7.167, 7.1], [8.215, 0.626, 13.798], [5.641, 7.363, 8.665], [8.546, 9.056, 5.499], [3.374, 7.77, 12.057], [4.771, 2.083, 7.395], [7.656, 3.997, 5.804], [1.013, 5.317, 9.617], [1.164, 9.407, 5.661], [3.706, 4.853, 7.995], [9.131, 0.048, 5.902], [4.793, 4.947, 9.192], [3.899, 6.18, 7.059], [8.4, 3.409, 10.353], [9.299, 10.493, 7.531], [9.36, 2.342, 11.131], [7.077, 9.374, 11.876], [4.058, 6.912, 10.843], [9.624, 7.906, 7.618], [8.491, 0.44, 15.424], [0.193, 5.386, 13.442], [7.497, 0.367, 12.442], [4.998, 9.998, 10.234], [0.422, 7.996, 5.252], [2.472, 0.551, 10.277], [6.477, 5.958, 10.886], [5.273, 6.338, 9.922], [3.931, 3.467, 7.163], [6.352, 2.299, 7.263], [4.395, 0.877, 6.352], [0.125, 0.099, 5.195], [2.744, 9.601, 5.402], [9.292, 7.421, 14.365], [0.974, 0.46, 10.872], [9.46, 7.758, 5.982], [7.337, 9.831, 15.816], [7.792, 2.586, 6.609], [8.871, 6.288, 5.762], [10.029, 3.116, 12.373], [8.355, 1.117, 11.33], [6.019, 4.44, 13.149], [8.246, 1.367, 5.619], [5.498, 9.802, 11.747], [8.867, 2.793, 7.82], [8.362, 2.016, 15.92], [2.251, 5.004, 8.694], [7.91, 5.144, 8.144], [0.633, 8.002, 10.736], [3.472, 9.816, 8.174], [0.185, 9.429, 9.798], [2.088, 2.379, 17.918], [6.31, 7.081, 13.31], [1.73, 9.371, 23.44], [4.771, 8.838, 15.358], [0.909, 4.168, 17.678], [9.936, 10.196, 15.481], [5.959, 5.828, 19.425], [6.973, 5.872, 23.442], [4.781, 6.119, 15.557], [1.286, 2.268, 15.913], [2.045, 7.62, 21.623], [9.788, 9.376, 23.39], [9.784, 5.88, 23.397], [1.638, 6.291, 15.996], [0.751, 9.377, 19.666], [5.825, 0.623, 23.011], [4.575, 4.13, 21.43], [8.417, 5.876, 21.92], [5.289, 2.445, 15.12], [4.868, 7.592, 19.235], [4.575, 0.623, 21.425], [7.301, 4.125, 21.627], [7.479, 5.859, 17.99], [7.3, 0.624, 21.626], [3.446, 5.908, 19.706], [4.531, 5.883, 23.388], [0.729, 5.856, 19.53], [1.061, 0.552, 17.869], [5.829, 4.124, 23.014], [4.834, 0.671, 19.292], [7.299, 7.624, 21.629], [4.815, 4.096, 19.257], [2.048, 0.623, 21.623], [9.827, 0.624, 21.436], [9.787, 2.374, 23.391], [6.974, 9.374, 23.442], [2.046, 4.127, 21.617], [3.163, 9.372, 21.906], [4.532, 9.375, 23.38], [10.156, 0.597, 19.38], [2.18, 9.399, 18.13], [0.582, 0.622, 23.018], [9.826, 4.127, 21.438], [5.825, 7.624, 23.015], [8.735, 9.292, 19.815], [0.583, 4.123, 23.018], [8.686, 5.895, 19.711], [0.58, 7.621, 23.021], [3.5, 7.604, 17.668], [1.729, 5.869, 23.441], [6.314, 7.553, 17.636], [1.73, 2.376, 23.434], [6.269, 4.055, 17.63], [3.421, 2.31, 19.669], [7.522, 2.326, 18.096], [3.166, 5.874, 21.909], [8.415, 9.374, 21.919], [4.532, 2.375, 23.379], [10.094, 4.142, 19.367], [6.974, 2.374, 23.438], [3.566, 0.613, 17.573], [3.421, 9.399, 19.714], [8.417, 2.374, 21.917], [10.072, 7.656, 19.387], [3.164, 2.376, 21.904], [5.992, 2.402, 19.55], [8.688, 2.447, 19.788], [9.828, 7.621, 21.436], [10.09, 7.53, 11.837], [2.14, 5.861, 18.032], [3.32, 7.43, 15.387], [4.574, 7.623, 21.427], [8.833, 4.076, 17.752], [3.414, 0.788, 14.247], [5.859, 0.804, 12.408], [7.452, 9.408, 18.084], [8.77, 0.643, 17.972], [1.406, 0.469, 14.689], [5.96, 4.431, 15.457], [0.728, 2.424, 19.461], [6.581, 7.657, 15.307], [4.905, 0.43, 15.827], [5.87, 9.379, 19.489], [3.424, 4.111, 17.764], [10.494, 8.039, 16.006], [0.798, 0.206, 12.399], [0.999, 7.726, 17.93], [4.199, 2.602, 13.207], [8.946, 7.617, 17.61], [7.597, 5.711, 15.921], [6.167, 0.78, 17.672], [10.192, 3.854, 15.744]]}, "run_times": ["melt and quench of 2 cells with the learned potential PET-MAD, 64 runs (164 atoms): 2,063 to 4,478 s each on 4 vCPUs (AMD EPYC, Intel Xeon).", "r²SCAN relaxation, 128 runs (164 atoms): 134 to 1,118 s each on 16 vCPUs (AMD EPYC, Intel Xeon).", "HSE06 single point, 4 runs (164 atoms): 460 to 933 s each on 16 vCPUs (AMD EPYC, Intel Xeon)."]}